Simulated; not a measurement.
{"title": "The residual resistivity of Al3Ta (D022) with Al on sites of Ta, 6.2 for each 100 of all its sites, which is 25% of its Ta sites", "composition, at.%": {"Ta": 18.8, "Al": 81.2}, "the perfect crystal": "Al3Ta (D022), I4/mmm (139)", "series": ["The residual resistivity of Al3Ta (D022) with Al on sites of Ta", "The residual resistivity of Al3Ta (D022) with defects, about 6 for each 100 of all the crystal's sites", "The residual resistivity of aluminides with Al on sites of the other element, about 6 for each 100 of all the crystal's sites"], "method": "The Kubo–Greenwood formula, summed by our own script on the levels and velocities of plane-wave PAW DFT in VASP 6.6.1, in r²SCAN, PBEsol and LDA, all on structures that PBEsol relaxed at 400 eV on 2×2×2 k-points. Each method has one self-consistent run on each cell, on 8 other inequivalent k-points, at 400 eV, with a Gaussian smearing of 0.1 eV and the PBE PAW datasets Al and Ta. The runs have no spin, and no moments were tried. A periodic cell conducts perfectly by itself, so each one's conductivity, as a mean over directions, was summed with an added scattering rate η of 0.1 to 0.5 eV (a Lorentzian's half width), and fitted to 1/(ρ + aη) + cη. The result is the cells' mean ρ, and the extrapolation is our own. The atoms are at rest, so it leaves out phonons, as well as grain boundaries, surfaces, spin–orbit coupling and localisation beyond the cell.", "structures found by": "Three supercells of different shapes each had 48 Ta and 144 Al sites. In each, 12 random Ta atoms were replaced by Al. Each cell was shaken and relaxed on the learned potential PET-MAD, and PBEsol then relaxed its atoms and its cell. The disorder is frozen in, and wasn't annealed. We didn't calculate whether the crystal would hold so much, or would hold it in this form, so a real film may instead have other defects, clusters or a second phase.", "our tests": "We compared about 680 of our results with about 3 defects for each 100 sites, in PBEsol, with the dilute limit by another method and program, which they needn't match exactly. In hosts with ample carriers, about 530 defects with no spin gave a median of 0.99 times that limit, with four fifths between 0.78 and 1.22 times, and all between 0.3 and 2.5. Another 70 weak scatterers, whose limit is under 5 µΩ·cm, gave 0.8 to 2.3 times, and 34 that were run with spin 0.2 to 1.9. In semimetals and other hosts with few carriers, 46 gave 0.1 to 3.3 times. That leaves out the cases that we call unresolved and ten whose guests lay in another place, and no larger amount was compared. The functionals share these errors, so their spread is no bound on them.", "lab check": "This method narrowly passed its lab check on crystals. r²SCAN (or PBEsol, for three with moments) was off by a factor of 1.32 on average, where our limit for passing is 1.35, against the measured residual resistivities of 21 crystals with 2 to 26% of vacancies or solutes. It gave 0.6 to 1.3 times the measured value, but 3.5 times for one nitride whose perfect crystal is unstable. It put in the right order all ten pairs that differ only in amount, and whose measured values differ by over 20%. None had interstitials or exchanged atoms, and none was of NiAl, TiN, Ru, Mo, Rh or Ir.", "doubts": ["Spin–orbit coupling, which these values lack, raised the resistivity of a lone defect of their sort by 93% in our other runs.", "Some of these results are doubtful; see the notes after them."], "results": {"r²SCAN": {"the residual resistivity, in µΩ·cm": 186, "the same from each cell alone, µΩ·cm": [165, 209, 183], "the same from η of 0.2 to 0.6 eV, µΩ·cm": 190, "the same for the perfect crystal, which should give zero, µΩ·cm": 67.0, "states at the Fermi level, per eV and atom": 0.27, "the perfect crystal's states there": 0.15}, "PBEsol": {"the residual resistivity, in µΩ·cm": 178, "the same from each cell alone, µΩ·cm": [161, 196, 177], "the same from η of 0.2 to 0.6 eV, µΩ·cm": 181, "the same for the perfect crystal, which should give zero, µΩ·cm": 23.2, "states at the Fermi level, per eV and atom": 0.3, "the perfect crystal's states there": 0.17}, "LDA": {"the residual resistivity, in µΩ·cm": 180, "the same from each cell alone, µΩ·cm": [164, 198, 178], "the same from η of 0.2 to 0.6 eV, µΩ·cm": 183, "the same for the perfect crystal, which should give zero, µΩ·cm": 28.4, "states at the Fermi level, per eV and atom": 0.3, "the perfect crystal's states there": 0.16}}, "the methods' range, as % of their mean": 4, "the resistivity over the number of defects for each 100 of all the sites, µΩ·cm": {"r²SCAN": 30, "PBEsol": 28, "LDA": 29}, "each element's rough share of the states at the Fermi level within the atoms' spheres, in r²SCAN, %": {"Ta": 72, "Al": 28}, "the relaxed cells, in PBEsol": {"density, g/cm³": 5.86, "the perfect crystal's density, g/cm³": 6.97, "swelling over the perfect crystal with as many sites, % by volume (unsure by 0.5 points or more)": 1.5, "the largest principal strain of any cell against the perfect crystal, at equal volumes, % (unsure by up to 2 points)": 1.9, "rms move of the atoms from their sites, Å": 0.07, "shortest and typical distance from an atom of the first element to the nearest of the second, Å": {"Ta–Ta": [3.74, 3.82], "Ta–Al": [2.67, 2.72], "Al–Al": [2.68, 2.72]}}, "the first cell": {"vectors, Å": [[-7.792, 7.762, -8.392], [3.912, 11.635, 8.37], [11.666, 3.895, -8.36]], "atoms, Å": [["Al", 3.83, 11.66, -12.57], ["Al", -5.88, 7.81, -6.31], ["Al", 11.63, 5.85, -6.29], ["Al", -1.92, 9.68, -8.32], ["Al", 0.03, 9.7, -10.43], ["Al", -1.9, 11.63, -10.44], ["Al", -3.9, 7.79, -4.24], ["Al", -1.96, 7.76, -6.25], ["Al", -3.97, 9.72, -6.29], ["Al", 9.69, 9.68, -8.4], ["Al", -0.08, 5.77, -2.13], ["Al", -1.97, 7.72, -2.16], ["Al", 0.01, 7.72, -4.15], ["Al", 1.98, 7.77, -6.2], ["Al", 0.06, 9.7, -6.19], ["Al", 1.96, 9.69, -8.33], ["Al", 3.82, 9.7, -10.48], ["Al", 1.92, 11.65, -10.44], ["Al", 3.83, 15.52, -12.52], ["Al", 1.88, 3.86, 2.07], ["Al", 11.62, 9.68, -6.3], ["Al", 1.91, 5.69, -4.17], ["Al", 1.94, 5.79, -0.05], ["Al", 3.95, 5.77, -2.05], ["Al", 1.95, 7.72, -2.08], ["Al", 3.89, 7.72, -4.1], ["Al", 5.84, 7.78, -6.25], ["Al", 3.93, 9.69, -6.23], ["Al", 5.81, 9.75, -12.6], ["Al", 5.83, 9.69, -8.39], ["Al", 7.78, 9.69, -10.5], ["Al", 5.8, 11.67, -10.48], ["Al", -3.9, 11.67, -4.22], ["Al", -1.95, 11.63, -6.25], ["Al", 3.82, 5.75, 2.08], ["Al", -1.95, 13.55, -8.29], ["Al", -0.01, 13.56, -10.4], ["Al", 5.9, 7.75, -2.02], ["Al", 7.78, 7.78, -4.14], ["Al", 9.7, 7.77, -6.28], ["Al", 7.77, 9.69, -6.27], ["Al", 2.0, 13.58, -8.3], ["Al", 3.85, 13.56, -10.44], ["Al", 9.65, 7.76, -2.03], ["Al", -1.95, 9.74, -4.19], ["Al", -1.95, 9.67, -0.06], ["Al", 0.04, 9.67, -2.07], ["Al", -1.96, 11.63, -2.13], ["Al", 0.04, 11.59, -4.08], ["Al", 1.99, 11.58, -6.22], ["Al", 0.03, 13.55, -6.22], ["Al", 11.66, 11.7, -4.16], ["Al", 1.88, 7.7, 2.07], ["Al", -0.03, 9.65, 2.08], ["Al", 1.96, 9.69, 0.04], ["Al", 3.95, 9.74, -2.02], ["Al", 2.02, 11.63, -2.02], ["Al", 3.91, 11.69, -4.15], ["Al", 5.85, 11.62, -6.28], ["Al", 3.93, 13.55, -6.27], ["Al", 5.8, 13.59, -8.38], ["Al", 7.72, 13.57, -10.51], ["Al", 5.85, 15.52, -10.49], ["Al", 5.9, 17.5, -8.43], ["Al", -3.92, 13.58, -2.16], ["Al", 13.63, 11.64, -2.12], ["Al", 3.89, 7.74, 0.04], ["Al", 3.89, 7.69, 4.1], ["Al", -1.94, 15.51, -6.27], ["Al", 3.86, 9.69, 2.09], ["Al", 5.84, 9.68, 0.11], ["Al", 7.76, 9.71, -2.01], ["Al", 5.87, 11.66, -2.07], ["Al", 7.77, 11.63, -4.17], ["Al", 9.7, 11.62, -6.28], ["Al", 7.79, 13.55, -6.32], ["Al", 0.02, 15.61, -4.2], ["Al", 1.96, 15.54, -6.27], ["Al", 0.06, 17.49, -6.26], ["Al", 9.68, 9.71, 0.03], ["Al", 11.64, 9.71, -2.06], ["Al", 9.64, 11.67, -2.07], ["Al", -1.87, 13.59, -4.2], ["Al", -1.93, 13.58, -0.12], ["Al", 0.06, 13.63, -2.1], ["Al", -1.94, 15.57, -2.19], ["Al", 0.02, 11.62, -0.02], ["Al", 11.66, 15.5, -4.24], ["Al", 1.94, 11.67, 2.06], ["Al", -0.02, 13.63, 2.0], ["Al", 1.88, 13.58, -4.15], ["Al", 1.96, 13.63, -0.07], ["Al", 3.97, 13.61, -2.11], ["Al", 2.02, 15.6, -2.12], ["Al", 3.91, 15.64, -8.38], ["Al", 3.93, 15.5, -4.25], ["Al", 5.93, 15.52, -6.32], ["Al", 3.95, 17.47, -6.34], ["Al", 2.04, 9.72, 4.14], ["Al", 13.58, 13.59, -0.07], ["Al", 3.88, 9.74, 6.21], ["Al", 13.59, 15.59, -2.13], ["Al", 3.87, 11.71, 4.12], ["Al", 5.86, 11.69, 2.16], ["Al", 3.83, 13.62, 2.08], ["Al", 5.87, 13.62, 0.04], ["Al", 7.77, 13.62, -2.07], ["Al", 5.87, 15.55, -2.11], ["Al", 7.79, 15.55, -4.21], ["Al", 9.67, 15.52, -6.33], ["Al", 7.8, 17.48, -6.36], ["Al", 5.81, 9.74, 4.18], ["Al", -1.94, 17.52, -0.08], ["Al", 0.09, 17.51, -2.15], ["Al", 5.87, 11.67, 6.23], ["Al", 0.06, 19.41, -4.19], ["Al", 9.74, 11.66, 2.09], ["Al", 7.89, 13.61, 2.12], ["Al", 9.76, 13.59, -0.01], ["Al", 11.64, 13.61, -2.12], ["Al", 9.71, 15.55, -2.1], ["Al", 3.87, 19.31, -8.41], ["Al", 3.96, 19.42, -4.24], ["Al", 5.91, 19.42, -6.34], ["Al", 11.71, 13.63, 2.04], ["Al", 11.62, 19.42, -4.23], ["Al", 1.93, 15.53, 2.03], ["Al", -3.88, 5.83, -6.33], ["Al", 1.99, 17.47, -0.01], ["Al", 3.96, 17.48, -2.09], ["Al", 2.04, 19.41, -2.09], ["Al", 9.69, 5.85, -8.4], ["Al", -0.09, 1.95, -2.14], ["Al", -2.0, 3.86, -2.14], ["Al", -0.05, 3.84, -4.21], ["Al", 5.87, 15.52, 2.14], ["Al", -0.05, 5.82, -6.26], ["Al", 1.96, 5.85, -8.3], ["Al", 7.77, 17.47, -2.11], ["Al", 1.94, 7.76, -10.47], ["Al", 7.78, 19.41, -4.22], ["Al", 9.7, 19.4, -6.35], ["Al", 7.74, 21.39, -6.33], ["Al", 5.87, 13.59, 4.2], ["Al", 1.92, 1.94, -0.05], ["Al", -3.78, 9.69, -10.48], ["Al", 1.95, 3.83, -2.12], ["Al", 3.95, 3.86, -4.15], ["Al", 5.87, 3.91, -6.26], ["Al", 3.96, 5.83, -6.24], ["Al", 5.82, 5.83, -8.37], ["Al", 11.65, 17.47, -2.13], ["Al", 5.8, 7.72, -10.48], ["Al", 0.01, 11.67, -12.56], ["Al", 9.71, 3.92, -6.29], ["Al", 7.77, 5.84, -6.27], ["Ta", 3.88, 11.65, 8.31], ["Ta", -1.84, 9.7, -12.57], ["Ta", -3.9, 7.77, -8.39], ["Ta", -2.01, 5.77, -4.23], ["Ta", 0.03, 7.78, -8.3], ["Ta", 1.92, 9.72, -12.6], ["Ta", -0.04, 3.86, -0.06], ["Ta", 3.9, 7.77, -8.37], ["Ta", -3.9, 11.58, -8.39], ["Ta", 5.87, 5.84, -4.13], ["Ta", 7.74, 7.77, -8.39], ["Ta", 9.71, 5.85, -4.14], ["Ta", 0.03, 11.62, -8.27], ["Ta", -0.05, 7.7, -0.04], ["Ta", 2.02, 9.68, -4.07], ["Ta", 3.9, 11.6, -8.37], ["Ta", 5.75, 13.6, -12.57], ["Ta", 13.52, 9.67, -4.18], ["Ta", 5.83, 9.69, -4.13], ["Ta", 7.75, 11.61, -8.43], ["Ta", 0.01, 15.48, -8.29], ["Ta", 9.72, 9.7, -4.13], ["Ta", 3.96, 11.69, 0.06], ["Ta", 5.9, 13.6, -4.21], ["Ta", 7.79, 15.5, -8.45], ["Ta", 7.75, 11.68, 0.08], ["Ta", 9.67, 13.61, -4.2], ["Ta", -0.03, 15.59, -0.09], ["Ta", 2.08, 17.52, -4.23], ["Ta", 1.85, 13.61, 4.11], ["Ta", 3.97, 15.55, 0.0], ["Ta", 5.85, 17.48, -4.25], ["Ta", 7.82, 19.49, -8.46], ["Ta", 7.79, 15.55, 0.05], ["Ta", 9.73, 17.47, -4.25], ["Ta", 11.68, 15.56, -0.03]]}, "notes_on_the_results": {"doubts": ["The perfect crystal should give zero, but gives 67 µΩ·cm in r²SCAN, 23 µΩ·cm in PBEsol and 28 µΩ·cm in LDA, as the fit can take low transitions between a crystal's own bands for scattering. So the method may not resolve this value, which could be much too high.", "The perfect crystal has few or slow carriers, which so few k-points sample poorly, so with few or weak defects the value may be off severalfold."]}, "run_times": ["relaxations with the learned potential PET-MAD, and not DFT, 4 runs (192 atoms): 22 to 35 s each on 4 vCPUs (AMD EPYC, Intel Xeon).", "PBEsol relaxation, in VASP, 4 runs (192 atoms): 233 to 948 s each on 32 vCPUs (AMD EPYC).", "r²SCAN single point with optical matrix elements, in VASP, 6 runs (192 atoms): 601 to 1,827 s each on 32 vCPUs (AMD EPYC).", "PBEsol single point with optical matrix elements, in VASP, 6 runs (192 atoms): 371 to 766 s each on 32 vCPUs (AMD EPYC, Intel Xeon).", "LDA single point with optical matrix elements, in VASP, 6 runs (192 atoms): 420 to 747 s each on 32 vCPUs (AMD EPYC, Intel Xeon)."]}